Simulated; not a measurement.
{"subject": "A step of wet etching: the Ge–O bond of GeH(SiH₃)₂–OH, attacked in water by H₂O₂, keeping its O–O bond, with 3 further water molecules", "context": "The cluster is a free molecule that stands for one site of SiGe, with no lattice to hold it. The etchant is met in peroxide baths. Clusters and etchants are crossed systematically, so this needn't be a workable etch, and one step's rate isn't a film's etch rate.", "cluster_smiles": "[SiH3][GeH:1]([SiH3])[OH:2]", "etchant_smiles": "[OH:3]O", "numbered_atoms": "1 is the centre, 2 leaves it, and 3 or an atom like it attacks. Protons on N, O, S and halogens are free to move, so the names are of the starting forms.", "total_charge": 0, "method": {"search": "A learned potential (OrbMol-v2), with a correction for the solvent that we fitted to DFT, searched at random for the complexes, intermediates and saddles, with protons passing directly or by way of the other molecules. It kept only paths on which the named etchant breaks the named bond, though a water may bind the centre too, and which leave the cluster's other bonds whole. So an attack by another of the molecules, on another bond or on a capping group may be faster. Most of that search ran on a quicker network that we taught to copy the potential, which then refined the lowest. All structures are closed shells, so no path by way of radicals, or of the solid's own electrons and holes, was searched.", "structures_and_vibrations": "B3LYP-D4 in PySCF, in a C-PCM continuum of water with SMD's radii (but at least 2 Å for metals), then converged the lowest candidates, followed each saddle downhill to both its ends by relaxations in short steps, and gave the vibrations, by differences of its forces. Its basis is def2-SVP on H to F, and def2-TZVP on heavier atoms without the main groups' f functions, with diffuse functions on N, chalcogens and halogens. Every structure, vibration and energy here is from DFT or beyond. ", "energies": "Final energies are single points by PySCF, in the def2-TZVPD basis with density fitting, in SMD's continuum of water at 25 °C, with SMD18's radii for Br and I and at least 2 Å for each metal. Elements past Kr have def2's scalar-relativistic core potentials, and there is no other relativity, no spin–orbit coupling and no counterpoise correction. The second continuum is C-PCM, with 1.2 times the van der Waals radii (1.32 Å for H, and at least 2.4 Å for metals) and no surface tensions. The values in a vacuum are on the same structures. There most ions with two or more negative charges don't bind their last electrons, which only the basis holds in. CCSD(T) is a composite estimate of its basis limit in a vacuum, with ωB97M-V's solvation energy added: Hartree–Fock in quadruple zeta, MP2's correlation extrapolated from triple and quadruple zeta (both by PySCF), and Psi4's DLPNO-CCSD(T) less its local MP2 in triple zeta, with its normal cut-offs, but for a tight one on pairs and looser ones on triples. The bases are jun-cc-pV(n+d)Z for H, B to F and Al to Cl, cc-pwCVnZ for the d block, and aug-cc-pwCVnZ less its highest diffuse shell for the heavier p block, with core potentials from Cu on. The d block's outer cores and the heavier p block's d shells are correlated, and other cores are frozen. On 14 small reactions of ours, the local approximation was 0.014 eV (0.6% of their mean size) from canonical CCSD(T) on average, and at most 0.04 eV (3%), and bound every complex a little too weakly.", "charges_and_bond_orders": "Charges, Wiberg's bond orders (both in intrinsic atomic orbitals) and frontier levels are ωB97M-V's in SMD. Atoms are numbered by their lines in that point's own structure, and angles are in degrees.", "free_energies": "A free energy adds to each method's energy the zero-point and thermal terms of a rigid rotor and harmonic oscillator, with Grimme's free-rotor entropy for soft modes, at 1 mol/L. Each state is the lowest arrangement that was found for it, with no symmetry number or entropy of conformers, so values are for one bond. Changes of conformer and of hydrogen bonds, the moves of protons away from an intermediate's centre or within the reactants' and products' complexes, and a metal's uptake of water are all taken to be fast.", "barriers_and_rates": "The barrier is the largest rise in free energy along the path, from the separate reactants, their complex, or any intermediate that is reached before that rise's top. B3LYP-D4, with estimated thermal terms, judges which minima off the path are so reached. But where such a minimum seemed deep enough to raise the barrier, and its way in lay within about 30 kJ/mol of that top, ωB97M-V at 25 °C settles it for all methods. Every method's barrier is along the path that is lowest by ωB97M-V, which needn't be its own lowest. Rates are Eyring's, with no tunnelling or recrossing. The continuum is that of pure water at 25 °C at every temperature, which is a rough stand-in for a hot or concentrated bath, and its own entropy is counted in the energy. Bringing molecules together costs a gas's entropy here, so a barrier from the separate reactants probably grows too fast with temperature, by roughly 15 kJ/mol in 100 K, and these rates give no reliable activation energy."}, "known_errors": "These calculations missed their check against measurements, in every method. On 31 measured rates of molecules in water, ωB97M-V's barriers are 13 kJ/mol (17%) off on average, which is over a hundredfold in rate. It orders 49 of 53 clearly different pairs of molecules' rates rightly, but its differences are about as far off as the measured ones are large. Against 19 etch rates of Si, Ge and their compounds, each taken as one site's barrier, it's 27 kJ/mol (30%) off, and orders only 16 of 21 clear pairs rightly, so it doesn't predict selectivities. Its 22 activation energies are 30 kJ/mol (51%) too low on average. No molecule tested an oxidation, fluoride's attack on Si, or any bond of Si or Ge but Si–O, and nothing tested HfO₂, ZrO₂, a low-k film or any III–V compound but AlN. In our own tests, three new searches in place of the one, with an earlier and less thorough way of following them up, moved 102 barriers by 4 kJ/mol (6%) on average, 13 of them by over 10, and by at most 26. Converging and vibrating the structures again in a triple-zeta basis on every atom moved 21 smaller cases' barriers by 1.2 kJ/mol (1.4%) on average, and by at most 4. The forces leave out the grid's response. Adding it, on a finer grid, moved 34 structures' free energies by 0.3 kJ/mol on average (0.4% of a typical barrier), and by at most 3.", "separate_reactants": {"about": "The zero of every level is the cluster alone at 1 mol/L, and the etchant together with its waters at 1 mol/L, each in the continuum.", "cluster": {"centre": "Ge2", "centre's_charge": 0.5, "centre's_neighbours": [{"atoms": "Ge2–O1", "group": "OH, which leaves", "length_ang": 1.845, "bond_order": 0.73, "charge": -0.89, "hydrogen_bonds_accepted": 0}, {"atoms": "Ge2–Si3", "group": "SiH₃", "length_ang": 2.402, "bond_order": 0.96, "charge": 0.42, "angle_from_the_leaving_atom": 108}, {"atoms": "Ge2–Si4", "group": "SiH₃", "length_ang": 2.402, "bond_order": 0.96, "charge": 0.42, "angle_from_the_leaving_atom": 108}, {"atoms": "Ge2–H6", "group": "H", "length_ang": 1.542, "bond_order": 0.95, "charge": -0.08, "angle_from_the_leaving_atom": 101}], "highest_filled_eV": -9.269, "lowest_empty_eV": 0.856}, "etchant_with_its_waters": {"molecules": "H₂O₂ + 3 H₂O", "highest_filled_eV": -10.452}}, "mechanism": "direct: no adduct of the new group was found to lie on the path", "lowest_path_found": [{"point": "the reactants' complex", "molecules": "GeSi₂H₈O + H₂O₂ + 3 H₂O", "free_energy_at_25_C_kJ_per_mol": {"ωB97M-V": 24.8, "PBE0-D3(BJ)": 20.7, "r²SCAN-D4": 18.8, "LC-ωPBE-D3(BJ)": 25.2, "ωB97M-V in C-PCM": 22.2}, "energy_without_thermal_terms_by_ωB97M-V_kJ_per_mol": -32.1, "centre": "Ge2", "centre's_charge": 0.48, "centre's_neighbours": [{"atoms": "Ge2–O4", "group": "OH, which leaves", "length_ang": 1.846, "bond_order": 0.71, "charge": -0.81, "hydrogen_bonds_accepted": 2}, {"atoms": "Ge2–Si1", "group": "SiH₃", "length_ang": 2.4, "bond_order": 0.97, "charge": 0.42, "angle_from_the_leaving_atom": 107}, {"atoms": "Ge2–Si3", "group": "SiH₃", "length_ang": 2.394, "bond_order": 0.98, "charge": 0.44, "angle_from_the_leaving_atom": 101}, {"atoms": "Ge2–H13", "group": "H", "length_ang": 1.546, "bond_order": 0.94, "charge": -0.08, "angle_from_the_leaving_atom": 106}]}, {"point": "saddle 1", "what": "Between the two ends of its descents, Ge2–O6 forms, Ge2–O4 breaks, H19 moves from O6 to O9, H20 moves from O7 to O8, H23 moves from O8 to O4 and H25 moves from O9 to O7.", "unstable_mode_per_cm": "259i", "that_mode_mostly_changes": ["O9–H25", "O7–H25"], "free_energy_at_25_C_kJ_per_mol": {"ωB97M-V": 87.7, "PBE0-D3(BJ)": 81.5, "r²SCAN-D4": 67.2, "LC-ωPBE-D3(BJ)": 86.8, "ωB97M-V in C-PCM": 93.6}, "energy_without_thermal_terms_by_ωB97M-V_kJ_per_mol": 40.1, "centre": "Ge2", "centre's_charge": 0.48, "centre's_neighbours": [{"atoms": "Ge2–O4", "group": "OH, which leaves", "length_ang": 1.987, "bond_order": 0.49, "charge": -0.9, "hydrogen_bonds_accepted": 1}, {"atoms": "Ge2–Si1", "group": "SiH₃", "length_ang": 2.401, "bond_order": 0.95, "charge": 0.39, "angle_from_the_leaving_atom": 95}, {"atoms": "Ge2–Si3", "group": "SiH₃", "length_ang": 2.392, "bond_order": 0.97, "charge": 0.43, "angle_from_the_leaving_atom": 98}, {"atoms": "Ge2–O6", "group": "O(O)", "length_ang": 2.198, "bond_order": 0.31, "charge": -0.54, "hydrogen_bonds_accepted": 1, "angle_from_the_leaving_atom": 169}, {"atoms": "Ge2–H13", "group": "H", "length_ang": 1.542, "bond_order": 0.92, "charge": -0.1, "angle_from_the_leaving_atom": 88}], "other_changing_bonds": [{"atoms": "O6–H19", "length_ang": 1.499, "bond_order": 0.21}, {"atoms": "O7–H20", "length_ang": 1.038, "bond_order": 0.63}, {"atoms": "O7–H25", "length_ang": 1.125, "bond_order": 0.51}, {"atoms": "O8–H20", "length_ang": 1.515, "bond_order": 0.2}, {"atoms": "O9–H19", "length_ang": 1.041, "bond_order": 0.63}, {"atoms": "O9–H25", "length_ang": 1.316, "bond_order": 0.33}]}, {"point": "the products' complex", "molecules": "GeSi₂H₈O₂ + 4 H₂O", "free_energy_at_25_C_kJ_per_mol": {"ωB97M-V": 19.4, "PBE0-D3(BJ)": 16.4, "r²SCAN-D4": 13.4, "LC-ωPBE-D3(BJ)": 21.3, "ωB97M-V in C-PCM": 19.2}, "energy_without_thermal_terms_by_ωB97M-V_kJ_per_mol": -33.4, "centre": "Ge2", "centre's_charge": 0.46, "centre's_neighbours": [{"atoms": "Ge2–O4", "group": "OH₂, which leaves", "length_ang": 4.108, "bond_order": 0, "charge": -0.79, "hydrogen_bonds_accepted": 1}, {"atoms": "Ge2–Si1", "group": "SiH₃", "length_ang": 2.401, "bond_order": 0.97, "charge": 0.44}, {"atoms": "Ge2–Si3", "group": "SiH₃", "length_ang": 2.399, "bond_order": 0.97, "charge": 0.44}, {"atoms": "Ge2–O6", "group": "O(O)", "length_ang": 1.875, "bond_order": 0.67, "charge": -0.49, "hydrogen_bonds_accepted": 1}, {"atoms": "Ge2–H13", "group": "H", "length_ang": 1.543, "bond_order": 0.94, "charge": -0.08}]}], "barrier": {"at_25_C_kJ_per_mol": {"ωB97M-V": 87.7, "PBE0-D3(BJ)": 81.5, "r²SCAN-D4": 67.2, "LC-ωPBE-D3(BJ)": 86.8, "ωB97M-V in C-PCM": 93.6}, "range_over_the_methods_kJ_per_mol": 26.4, "that_range_as_percent_of_ωB97M-V's_barrier": 30, "by_ωB97M-V_it_runs": "from the separate reactants to saddle 1", "its_parts_by_ωB97M-V_kJ_per_mol": {"energy_in_a_vacuum": 16.7, "the_continuum": 23.4, "zero_point_energy": -6.0, "thermal_enthalpy": -2.5, "minus_T_times_entropy": 56.2}, "the_same_rise_by_the_structures'_B3LYP-D4_kJ_per_mol": 84.1}, "rates": [{"celsius": 25, "barrier_by_ωB97M-V_kJ_per_mol": 87.7, "log10_of_the_rate_per_second_with_1_mol_per_L_of_etchant": {"ωB97M-V": -2.6, "PBE0-D3(BJ)": -1.5, "r²SCAN-D4": 1.0, "LC-ωPBE-D3(BJ)": -2.4, "ωB97M-V in C-PCM": -3.6}, "log10_of_the_dilute_rate_constant_from_the_separate_reactants_by_ωB97M-V_L_per_mol_s": -2.6}, {"celsius": 80, "barrier_by_ωB97M-V_kJ_per_mol": 98.7, "log10_of_the_rate_per_second_with_1_mol_per_L_of_etchant": {"ωB97M-V": -1.7, "PBE0-D3(BJ)": -0.8, "r²SCAN-D4": 1.3, "LC-ωPBE-D3(BJ)": -1.6, "ωB97M-V in C-PCM": -2.6}}], "another_path": {"mechanism": "associative: the centre takes a new group, and the bond breaks afterwards", "points": ["the reactants' complex", {"point": "saddle 2", "what": "Between the two ends of its descents, Ge2–O6 forms, H19 moves from O6 to O9 and H25 moves from O9 to O7.", "unstable_mode_per_cm": "151i", "that_mode_mostly_changes": ["O9–H25", "O7–H25"], "free_energy_at_25_C_kJ_per_mol": {"ωB97M-V": 94.2, "PBE0-D3(BJ)": 88.5, "r²SCAN-D4": 75.0, "LC-ωPBE-D3(BJ)": 93.5, "ωB97M-V in C-PCM": 98.5}, "energy_without_thermal_terms_by_ωB97M-V_kJ_per_mol": 41.1, "centre": "Ge2", "centre's_charge": 0.48, "centre's_neighbours": [{"atoms": "Ge2–O4", "group": "OH, which leaves", "length_ang": 1.998, "bond_order": 0.49, "charge": -0.9, "hydrogen_bonds_accepted": 1}, {"atoms": "Ge2–Si1", "group": "SiH₃", "length_ang": 2.391, "bond_order": 0.97, "charge": 0.42, "angle_from_the_leaving_atom": 97}, {"atoms": "Ge2–Si3", "group": "SiH₃", "length_ang": 2.406, "bond_order": 0.95, "charge": 0.4, "angle_from_the_leaving_atom": 96}, {"atoms": "Ge2–O6", "group": "O(O)", "length_ang": 2.169, "bond_order": 0.33, "charge": -0.54, "hydrogen_bonds_accepted": 1, "angle_from_the_leaving_atom": 167}, {"atoms": "Ge2–H13", "group": "H", "length_ang": 1.542, "bond_order": 0.92, "charge": -0.1, "angle_from_the_leaving_atom": 88}], "other_changing_bonds": [{"atoms": "O6–H19", "length_ang": 1.53, "bond_order": 0.2}, {"atoms": "O7–H25", "length_ang": 1.109, "bond_order": 0.53}, {"atoms": "O9–H19", "length_ang": 1.033, "bond_order": 0.65}, {"atoms": "O9–H25", "length_ang": 1.345, "bond_order": 0.31}]}, {"point": "intermediate 1", "what": "an adduct", "molecules": "GeSi₂H₉O₃⁻ + H₃O⁺ + 2 H₂O", "free_energy_at_25_C_kJ_per_mol": {"ωB97M-V": 89.9, "PBE0-D3(BJ)": 84.7, "r²SCAN-D4": 71.4, "LC-ωPBE-D3(BJ)": 89.7, "ωB97M-V in C-PCM": 95.1}, "energy_without_thermal_terms_by_ωB97M-V_kJ_per_mol": 39.9, "centre": "Ge2", "centre's_charge": 0.48, "centre's_neighbours": [{"atoms": "Ge2–O4", "group": "OH, which leaves", "length_ang": 2.004, "bond_order": 0.48, "charge": -0.9, "hydrogen_bonds_accepted": 1}, {"atoms": "Ge2–Si1", "group": "SiH₃", "length_ang": 2.391, "bond_order": 0.97, "charge": 0.42, "angle_from_the_leaving_atom": 97}, {"atoms": "Ge2–Si3", "group": "SiH₃", "length_ang": 2.405, "bond_order": 0.95, "charge": 0.4, "angle_from_the_leaving_atom": 96}, {"atoms": "Ge2–O6", "group": "O(O)", "length_ang": 2.161, "bond_order": 0.33, "charge": -0.55, "hydrogen_bonds_accepted": 1, "angle_from_the_leaving_atom": 167}, {"atoms": "Ge2–H13", "group": "H", "length_ang": 1.542, "bond_order": 0.92, "charge": -0.1, "angle_from_the_leaving_atom": 88}], "imaginary_modes_counted_as_real_per_cm": ["14i"]}, {"point": "saddle 3", "what": "Between the two ends of its descents, Ge2–O4 breaks, H20 moves from O7 to O8 and H23 moves from O8 to O4.", "unstable_mode_per_cm": "122i", "that_mode_mostly_changes": ["O8–H20", "O7–H20"], "free_energy_at_25_C_kJ_per_mol": {"ωB97M-V": 95.1, "PBE0-D3(BJ)": 90.0, "r²SCAN-D4": 75.9, "LC-ωPBE-D3(BJ)": 94.9, "ωB97M-V in C-PCM": 99.5}, "energy_without_thermal_terms_by_ωB97M-V_kJ_per_mol": 42.8, "centre": "Ge2", "centre's_charge": 0.48, "centre's_neighbours": [{"atoms": "Ge2–O4", "group": "OH, which leaves", "length_ang": 2.034, "bond_order": 0.46, "charge": -0.9, "hydrogen_bonds_accepted": 1}, {"atoms": "Ge2–Si1", "group": "SiH₃", "length_ang": 2.401, "bond_order": 0.96, "charge": 0.41, "angle_from_the_leaving_atom": 90}, {"atoms": "Ge2–Si3", "group": "SiH₃", "length_ang": 2.393, "bond_order": 0.97, "charge": 0.42, "angle_from_the_leaving_atom": 95}, {"atoms": "Ge2–O6", "group": "O(O)", "length_ang": 2.124, "bond_order": 0.36, "charge": -0.55, "hydrogen_bonds_accepted": 1, "angle_from_the_leaving_atom": 169}, {"atoms": "Ge2–H13", "group": "H", "length_ang": 1.545, "bond_order": 0.91, "charge": -0.11, "angle_from_the_leaving_atom": 91}], "other_changing_bonds": [{"atoms": "O4–H23", "length_ang": 1.538, "bond_order": 0.2}, {"atoms": "O7–H20", "length_ang": 1.103, "bond_order": 0.53}, {"atoms": "O8–H20", "length_ang": 1.356, "bond_order": 0.3}, {"atoms": "O8–H23", "length_ang": 1.033, "bond_order": 0.65}]}, "the products' complex"], "barrier_at_25_C_kJ_per_mol": {"ωB97M-V": 95.1, "PBE0-D3(BJ)": 90.0, "r²SCAN-D4": 75.9, "LC-ωPBE-D3(BJ)": 94.9, "ωB97M-V in C-PCM": 99.5}}, "net_reaction": {"about": "That bond's reaction with the neutral reagent, between separate molecules in the continuum with no explicit water, each at 1 mol/L but for water, which is pure. Against eight measured equilibria, ωB97M-V's net reactions are 28 kJ/mol (109%) too favourable for the four in which HF replaces a borate's OH, and 6 (47%) off on average for the rest.", "smiles": "OO + [OH][GeH]([SiH3])[SiH3] >> O + O[O][GeH]([SiH3])[SiH3]", "free_energy_at_25_C_kJ_per_mol": {"ωB97M-V": 4.1, "PBE0-D3(BJ)": 6.4, "r²SCAN-D4": 2.2, "LC-ωPBE-D3(BJ)": 6.9, "CCSD(T)": 1.5, "ωB97M-V in C-PCM": 3.0}, "energy_without_thermal_terms_by_ωB97M-V_kJ_per_mol": -6.9}, "other_saddles_or_held_points": {"about": "These are the structures' own B3LYP-D4 energies, with no thermal terms, above the reactants' complex. None is on the paths above.", "list": [{"between": ["the products' complex", "an adduct"], "is_a_saddle": false, "energy_kJ_per_mol": 76.9, "changing_bonds_ang": ["Ge–O 3.46"]}, {"between": ["the reactants' complex", "an adduct"], "is_a_saddle": true, "energy_kJ_per_mol": 95.7, "changing_bonds_ang": ["Ge–O 2.65", "O–H 1.27", "O–H 1.13", "O–H 1.47", "O–H 1.04", "O–H 1.05", "O–H 1.15", "O–H 1.31", "O–H 1.49"]}]}, "starts_in_the_search": 9643, "series": ["Ge–OH, with H or SiH₃ on the centre, in which what changes is the number of SiH₃ groups on the centre", "GeH(SiH₃)₂–OH with each etchant"], "structures_ang": {"the separate cluster": ["O -0.062 -1.923 1.148", "Ge 0.509 -0.267 0.570", "Si -1.205 1.333 1.089", "Si 1.058 -0.444 -1.761", "H -0.868 -2.200 0.685", "H 1.766 -0.060 1.440", "H -2.443 0.994 0.341", "H -0.759 2.695 0.695", "H -1.500 1.316 2.546", "H -0.163 -0.792 -2.533", "H 1.589 0.853 -2.253", "H 2.079 -1.503 -1.968"], "the reactants' complex": ["Si -1.409 -2.472 1.732", "Ge -1.769 -0.205 1.033", "Si -3.164 0.106 -0.887", "O -0.146 0.418 0.412", "O 3.077 1.529 -0.635", "O 3.304 0.549 -1.669", "O 1.320 -1.213 -1.200", "O 2.205 0.431 1.780", "O 0.617 2.442 -1.201", "H -0.299 -2.523 2.718", "H -2.644 -3.013 2.355", "H -1.053 -3.302 0.554", "H -2.162 0.712 2.215", "H -2.604 -0.675 -2.020", "H -4.540 -0.369 -0.597", "H -3.204 1.544 -1.257", "H 2.597 -0.138 -1.495", "H 2.217 1.960 -0.913", "H 0.583 0.427 1.082", "H 0.693 -0.661 -0.666", "H 0.845 -1.418 -2.019", "H 2.348 1.094 2.471", "H 0.207 1.725 -0.651", "H 0.355 2.245 -2.113", "H 2.627 0.808 0.972"], "saddle 1": ["Si 1.539 -0.881 1.127", "Ge -0.049 -0.733 -0.668", "Si -0.630 -2.713 -1.877", "O 1.250 0.021 -1.969", "O -2.876 -1.141 0.307", "O -1.542 -1.161 0.887", "O -0.152 2.811 0.962", "O 1.567 2.383 -0.871", "O -1.374 1.050 2.121", "H 2.760 -1.556 0.608", "H 1.936 0.466 1.613", "H 1.033 -1.663 2.284", "H -0.938 0.506 -0.904", "H -1.587 -2.405 -2.975", "H -1.239 -3.744 -0.998", "H 0.593 -3.291 -2.497", "H 2.047 -0.524 -2.065", "H -2.914 -0.281 -0.152", "H -1.454 0.121 1.657", "H 0.534 2.560 0.224", "H -0.816 3.391 0.552", "H 2.460 2.450 -0.498", "H 1.526 1.481 -1.326", "H -0.991 0.899 3.000", "H -0.684 1.955 1.460"], "the products' complex": ["Si 0.362 -0.211 -2.517", "Ge 0.992 -1.197 -0.422", "Si 1.622 -3.512 -0.434", "O -2.540 0.799 0.223", "O -0.422 -1.497 1.898", "O -0.631 -1.123 0.513", "O -0.104 0.915 2.984", "O 0.984 2.487 1.039", "O -1.214 3.068 -0.475", "H 1.415 -0.521 -3.516", "H -0.928 -0.797 -2.958", "H 0.224 1.259 -2.376", "H 1.965 -0.328 0.402", "H 2.865 -3.671 -1.232", "H 0.532 -4.308 -1.053", "H 1.861 -3.989 0.950", "H -3.167 0.447 -0.426", "H -0.309 -0.601 2.335", "H -1.860 0.090 0.335", "H 0.283 1.507 2.287", "H -0.964 1.307 3.198", "H 1.541 1.891 0.514", "H 0.227 2.720 0.442", "H -0.996 3.020 -1.419", "H -1.736 2.245 -0.292"], "saddle 2": ["Si -2.968 0.843 -1.231", "Ge -0.764 0.168 -0.596", "Si 0.491 1.680 0.793", "O 0.149 0.635 -2.310", "O -1.840 0.165 2.245", "O -1.530 -0.789 1.194", "O 2.571 -1.479 0.511", "O 2.437 -0.524 -1.828", "O 0.594 -2.066 1.836", "H -3.840 1.026 -0.039", "H -3.600 -0.176 -2.112", "H -2.930 2.130 -1.978", "H -0.357 -1.298 -0.850", "H -0.343 2.849 1.183", "H 1.020 1.047 2.027", "H 1.649 2.211 0.021", "H 0.203 1.590 -2.465", "H -2.786 0.341 2.099", "H -0.269 -1.536 1.636", "H 2.441 -1.086 -0.449", "H 3.098 -0.839 1.020", "H 2.547 -1.232 -2.481", "H 1.575 -0.048 -2.077", "H 0.805 -1.908 2.770", "H 1.646 -1.703 1.081"], "intermediate 1": ["Si -3.053 0.704 -1.114", "Ge -0.811 0.102 -0.539", "Si 0.549 1.747 0.570", "O -0.012 0.370 -2.358", "O -1.699 0.466 2.329", "O -1.455 -0.619 1.393", "O 2.485 -1.808 0.343", "O 2.363 -0.533 -1.811", "O 0.757 -1.732 2.114", "H -3.850 1.034 0.098", "H -3.731 -0.417 -1.821", "H -3.070 1.887 -2.017", "H -0.417 -1.384 -0.653", "H 1.620 2.213 -0.354", "H -0.256 2.944 0.932", "H 1.203 1.234 1.801", "H -0.020 1.299 -2.636", "H -2.648 0.644 2.210", "H -0.130 -1.279 1.871", "H 2.567 -2.744 0.092", "H 2.362 -1.244 -0.543", "H 1.462 -0.139 -2.081", "H 2.976 0.217 -1.767", "H 1.114 -1.235 2.866", "H 1.693 -1.728 1.074"], "saddle 3": ["Si -1.299 1.177 -0.976", "Ge 0.044 -0.761 -0.520", "Si -0.442 -2.726 -1.796", "O 1.488 -0.068 -1.774", "O -2.649 -1.191 0.694", "O -1.251 -1.314 1.070", "O 1.117 2.184 1.765", "O 2.487 1.714 -0.217", "O -0.581 0.583 2.734", "H -0.463 2.264 -1.555", "H -2.344 0.843 -1.981", "H -1.971 1.712 0.234", "H 1.065 -0.872 0.634", "H -0.779 -2.358 -3.197", "H -1.588 -3.486 -1.227", "H 0.739 -3.632 -1.838", "H 2.173 -0.740 -1.913", "H -2.885 -2.102 0.450", "H 0.434 1.472 2.118", "H 1.701 1.912 0.869", "H 0.623 3.000 1.575", "H 3.361 1.408 0.075", "H 2.132 0.995 -0.868", "H -0.893 -0.165 2.123", "H -0.219 0.150 3.522"]}, "run_times": ["search by a learned potential (OrbMol-v2) plus a model of solvation (25 atoms): 823 s on 32 vCPUs (AMD EPYC).", "convergence of saddles, with the descents to their ends, by B3LYP-D4 in C-PCM water, in PySCF, 5 runs (25 atoms): 339 to 683 s each on 8 vCPUs (AMD EPYC, Intel Xeon).", "relaxation of the lowest candidates by B3LYP-D4 in C-PCM water, in PySCF, 3 runs (25 atoms): 320 to 809 s each on 8 vCPUs (AMD EPYC, Intel Xeon).", "vibrations by B3LYP-D4 in C-PCM water, in PySCF, 7 runs (13 to 25 atoms): 107 to 851 s each on 16 vCPUs (AMD EPYC, Intel Xeon).", "def2-TZVPD single points in PySCF, in four functionals in SMD water, and in ωB97M-V also in C-PCM and a vacuum, 13 runs (3 to 25 atoms): 18 to 1,274 s each on 4 vCPUs (AMD EPYC, Intel Xeon).", "search by a learned potential (OrbMol-v2) plus a model of solvation, 3 runs (12 to 13 atoms): 15 to 121 s each on 16 vCPUs (AMD EPYC).", "relaxation of the lowest candidates by B3LYP-D4 in C-PCM water, in PySCF, 5 runs (3 to 13 atoms): 17 to 180 s each on 4 vCPUs (AMD EPYC).", "vibrations by B3LYP-D4 in C-PCM water, in PySCF, 4 runs (3 to 13 atoms): 7 to 249 s each on 4 vCPUs (AMD EPYC, Intel Xeon).", "search by a learned potential (OrbMol-v2) plus a model of solvation, 2 runs (3 to 4 atoms): 10 to 60 s each on 4 vCPUs (AMD EPYC)."]}